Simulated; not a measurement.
{"material": "amorphous SiO₂/largely crystalline HfO₂ with an oxide layer of 75% B and 25% Tm", "family": "dipole layers between amorphous silica and largely crystalline hafnia", "design": {"dopant": "Tm", "codopant": "B", "share": 75}, "added_cations_1e14_per_cm2": {"B": 5.44, "Tm": 1.81}, "method": "Learned potentials made this structure. NEP89 quenched the two films, and PET-MAD relaxed them, and then, with every mass set to 25 u, melted the middle of the stack at 5000 K, held it at 3200 K for 4.5 ps, cooled it to 1400 K in 9 ps and then to 100 K, and relaxed it. r²SCAN in our DFT code at 500 eV (PAW, Γ point, dipole correction) then relaxed it for up to 12 steps, towards 0.12 eV/Å. Atoms tagged 0 stayed where the potentials put them, and those tagged 2 moved as one body. The undoped stacks' and crystalline oxides' values were calculated beforehand in our DFT code, with the same PAW files. A threshold shift is the vacuum step of a blank, which is the same stack with a layer of HfO₂, less this stack's. The learned potential is poor for open 4f shells, so it melted Lu in place of Tm, and only the DFT relaxation tells the two apart. There Tm is trivalent, with its 4f electrons held in the core, so their levels are left out of the gap.", "check_against_measurements": "This method missed its check: for six elements, differences between mean shifts were 0.32 V off, where 0.25 was allowed and predicting no change gives 0.44. That supports a large change's direction, and not its size. The other quantities are unchecked. No measured shift was compared for B. No measured shift was compared for Tm.", "limits": "There is no silicon channel, gate metal or fixed charge, and the layer was put at the interface by hand. The potentials have no explicit long-range electrostatics. PET-MAD's energies favour large dipoles more than r²SCAN's do, so it probably exaggerates differences between layers. The slab's free faces can set its gap. The melt's height is fixed by an assumed volume for each oxide, which the added thickness mostly repeats.", "note": "This is one small glass. Its step scatters from glass to glass by 0.6 to 1.2 V, depending on the layer, so only the mean of many is a prediction. A state's shares are as our DFT code divides it among the atoms, and another division would give other shares.", "caution": "Some of these results are doubtful; see the notes after them.", "zero_of_the_shifts": "The blank only adds HfO₂ to HfO₂, which should shift nothing, yet its vacuum step lies 0.26 ± 0.05 V from that of the stack with no layer, for an unknown cause. So the zero of these shifts is unsure by about that much, and those from the blank were mostly more negative than the measured ones. This layer's mean shift is negative from the blank and positive from the stack with no layer, so the calculation doesn't show which way it moves a threshold.", "threshold_shift_of_all_cells_V": {"mean": -0.228, "standard_error": 0.086, "cells": 127, "mean_from_the_stack_with_no_layer": 0.036}, "r2SCAN": {"vacuum_step_hafnia_less_silica_eV": -1.991, "slab_gap_eV": 4.081, "highest_filled_state_shares": {"O": 0.96, "Si": 0.04, "Hf": 0.0, "Tm": 0.01, "B": 0.0}, "lowest_empty_state_shares": {"O": 0.38, "Si": 0.0, "Hf": 0.61, "Tm": 0.0, "B": 0.0}, "threshold_shift_V": 0.889, "largest_force_left_eV_per_angstrom": 0.095, "dopants": {"B": {"effective_coordination_number": 2.96, "oxygen_bond_angstrom": 1.368, "share_of_its_oxygens_on_Si": 0.24, "share_of_its_oxygens_on_Hf": 0.71}, "Tm": {"effective_coordination_number": 4.19, "oxygen_bond_angstrom": 2.117, "share_of_its_oxygens_on_Si": 0.56, "share_of_its_oxygens_on_Hf": 0.44}}, "Si_O_Si_bridges": 43, "oxygens_on_one_Si": 10, "O_O_bonds": 0}, "structure_from_the_learned_potentials": {"cell_angstrom": [10.5, 10.5, 29.0], "elements": "O Si O Si O O Si Si O Si O Si O O O O Si O O O O Si Si O O O Si O O O O O Si O O O O Si O O O O Si O O Si Si Si O O O Si O O Si O O O O O O Si Si O O O O O Si Si Si Si O O O O O Hf O Hf O Hf O O O O Hf O O O Hf O O O Hf Hf O O O O O Hf O O O Hf O O O O O Hf Hf Hf Hf Hf Hf O O Hf O O O O Hf Hf O Hf O O Hf O Hf O O O O Hf Hf Hf O O O O O O O O O Tm B O B O B B B O O B O O O Tm", "tags": "11000111100000111010100001100110101010001001010000001100100111111111110012121112111122121221121111122122122212211212212221221212222211112212121111111111111111111111", "positions_angstrom": [[2.684, 8.982, 11.067], [6.83, 1.914, 12.998], [5.775, 4.204, 5.656], [0.482, 7.724, 6.3], [7.397, 4.171, 7.666], [4.618, 3.839, 12.018], [5.881, 0.883, 10.267], [3.326, 8.541, 14.489], [7.016, 3.64, 12.923], [7.151, 4.893, 6.22], [1.87, 5.605, 8.535], [2.647, 4.184, 8.545], [4.549, 8.046, 6.558], [10.038, 4.964, 7.531], [6.575, 2.267, 9.664], [5.423, 7.742, 11.025], [5.445, 6.407, 10.07], [0.224, 9.252, 5.755], [7.817, 7.741, 9.868], [6.677, 8.81, 7.67], [5.894, 1.27, 11.868], [1.114, 0.074, 6.208], [10.056, 5.0, 5.9], [2.691, 8.866, 8.461], [0.391, 0.531, 7.576], [2.136, 4.702, 12.21], [3.367, 4.49, 11.194], [0.072, 7.45, 7.875], [1.223, 1.496, 5.427], [10.18, 5.734, 9.988], [0.72, 10.438, 12.011], [8.544, 4.627, 5.396], [2.994, 9.896, 9.751], [0.797, 4.043, 5.42], [2.884, 3.535, 10.0], [3.434, 2.932, 5.711], [6.926, 10.215, 9.973], [5.918, 7.465, 7.189], [4.088, 4.281, 7.81], [10.306, 6.548, 5.418], [3.968, 5.805, 10.463], [8.363, 1.619, 7.761], [0.286, 5.98, 8.556], [1.008, 2.418, 11.536], [2.669, 10.062, 6.261], [5.964, 4.703, 12.196], [9.507, 0.617, 8.384], [7.537, 9.067, 9.016], [5.611, 6.534, 8.481], [2.092, 7.518, 6.248], [8.942, 9.605, 8.488], [4.738, 3.371, 6.614], [8.27, 1.33, 13.293], [9.885, 1.134, 9.897], [7.131, 2.637, 8.151], [1.788, 3.089, 7.673], [10.044, 4.236, 12.707], [5.706, 2.26, 7.384], [6.842, 6.506, 6.252], [4.622, 8.383, 13.526], [4.441, 0.218, 9.825], [0.729, 1.017, 10.802], [5.666, 7.618, 12.615], [6.515, 5.322, 10.779], [4.008, 2.414, 15.068], [7.208, 8.107, 12.934], [2.003, 8.644, 13.585], [1.927, 0.61, 9.788], [1.384, 8.944, 12.096], [1.01, 3.589, 12.605], [1.808, 2.898, 6.036], [3.081, 8.616, 6.895], [9.05, 0.1, 19.898], [1.947, 9.155, 23.6], [9.222, 7.675, 18.496], [5.448, 9.153, 23.596], [7.398, 4.449, 18.349], [0.199, 6.657, 19.462], [0.229, 5.16, 18.021], [3.698, 2.756, 23.163], [1.73, 2.699, 19.339], [3.545, 1.65, 19.528], [6.951, 8.698, 19.131], [4.052, 3.501, 18.577], [3.7, 4.225, 21.772], [7.2, 4.224, 21.781], [5.508, 4.625, 17.664], [1.956, 6.712, 23.545], [1.683, 7.962, 19.422], [0.197, 4.228, 21.784], [7.197, 2.751, 23.167], [0.246, 10.252, 17.995], [7.071, 10.491, 17.175], [8.947, 6.711, 23.552], [3.424, 7.089, 19.46], [0.244, 1.209, 19.478], [4.313, 8.359, 18.302], [3.206, 5.993, 17.607], [0.054, 4.441, 15.43], [1.951, 3.904, 23.592], [7.202, 1.499, 21.581], [2.866, 1.105, 15.97], [3.706, 6.753, 21.586], [0.19, 1.502, 21.586], [1.82, 3.202, 16.434], [5.45, 5.342, 22.069], [0.195, 9.474, 21.787], [7.201, 6.752, 21.59], [5.656, 6.026, 13.087], [3.696, 9.473, 21.78], [8.946, 3.902, 23.6], [9.093, 4.011, 17.394], [2.082, 4.261, 18.204], [3.699, 8.004, 23.173], [8.858, 4.346, 14.256], [0.197, 8.007, 23.18], [8.948, 5.343, 22.076], [2.061, 0.329, 19.974], [5.449, 1.459, 23.532], [7.198, 8.004, 23.177], [3.697, 1.498, 21.581], [6.74, 6.69, 17.325], [7.2, 9.471, 21.782], [5.449, 6.709, 23.546], [8.641, 9.568, 18.238], [0.196, 2.755, 23.17], [5.212, 0.429, 19.893], [5.449, 0.087, 22.063], [0.2, 6.754, 21.595], [8.946, 9.155, 23.604], [1.946, 0.091, 22.069], [5.445, 3.901, 23.593], [7.319, 6.656, 19.345], [0.946, 0.587, 15.847], [5.875, 3.058, 16.433], [8.951, 5.668, 20.037], [1.946, 1.463, 23.537], [8.946, 0.091, 22.07], [5.472, 9.883, 18.267], [1.951, 5.344, 22.07], [3.554, 9.915, 15.296], [8.944, 1.46, 23.543], [8.475, 6.226, 13.435], [4.782, 5.534, 15.98], [1.43, 3.013, 14.103], [6.151, 1.71, 14.502], [8.606, 2.878, 15.709], [3.843, 0.782, 17.679], [3.191, 7.306, 15.554], [9.098, 6.859, 11.246], [7.454, 6.557, 16.182], [0.224, 7.92, 11.798], [7.757, 7.284, 13.909], [5.412, 5.866, 19.618], [5.311, 2.468, 15.365], [3.756, 6.327, 16.307], [1.101, 3.576, 15.309], [2.021, 5.456, 19.912], [9.394, 9.916, 16.198], [0.107, 10.409, 16.629], [7.446, 7.546, 15.217], [9.712, 2.407, 18.284], [8.179, 5.423, 15.936], [8.06, 0.907, 15.396]]}, "structure_after_r2SCAN": {"cell_angstrom": [10.5, 10.5, 29.0], "elements": "O Si O Si O O Si Si O Si O Si O O O O Si O O O O Si Si O O O Si O O O O O Si O O O O Si O O O O Si O O Si Si Si O O O Si O O Si O O O O O O Si Si O O O O O Si Si Si Si O O O O O Hf O Hf O Hf O O O O Hf O O O Hf O O O Hf Hf O O O O O Hf O O O Hf O O O O O Hf Hf Hf Hf Hf Hf O O Hf O O O O Hf Hf O Hf O O Hf O Hf O O O O Hf Hf Hf O O O O O O O O O Tm B O B O B B B O O B O O O Tm", "tags": "11000111100000111010100001100110101010001001010000001100100111111111110012121112111122121221121111122122122212211212212221221212222211112212121111111111111111111111", "positions_angstrom": [[2.621, 9.03, 11.056], [6.714, 2.03, 12.968], [5.775, 4.204, 5.656], [0.482, 7.724, 6.3], [7.397, 4.171, 7.666], [4.53, 3.935, 12.067], [5.863, 0.896, 10.246], [3.219, 8.709, 14.444], [6.937, 3.754, 12.913], [7.151, 4.893, 6.22], [1.87, 5.605, 8.535], [2.647, 4.184, 8.545], [4.549, 8.046, 6.558], [10.038, 4.964, 7.531], [6.571, 2.28, 9.66], [5.345, 7.815, 10.987], [5.402, 6.46, 10.062], [0.224, 9.252, 5.755], [7.784, 7.744, 9.873], [6.677, 8.81, 7.67], [5.818, 1.33, 11.842], [1.114, 0.074, 6.208], [10.056, 5.0, 5.9], [2.691, 8.866, 8.461], [0.391, 0.531, 7.576], [2.033, 4.796, 12.161], [3.296, 4.555, 11.19], [0.072, 7.45, 7.875], [1.223, 1.496, 5.427], [10.182, 5.729, 9.987], [0.665, 10.513, 11.992], [8.544, 4.627, 5.396], [2.967, 9.927, 9.737], [0.797, 4.043, 5.42], [2.875, 3.554, 10.012], [3.434, 2.932, 5.711], [6.912, 10.225, 9.968], [5.918, 7.465, 7.189], [4.088, 4.281, 7.81], [10.306, 6.548, 5.418], [3.928, 5.853, 10.457], [8.363, 1.619, 7.761], [0.286, 5.98, 8.556], [0.902, 2.506, 11.527], [2.669, 10.062, 6.261], [5.87, 4.81, 12.207], [9.507, 0.617, 8.384], [7.537, 9.067, 9.016], [5.611, 6.534, 8.481], [2.092, 7.518, 6.248], [8.942, 9.605, 8.488], [4.738, 3.371, 6.614], [8.147, 1.445, 13.294], [9.869, 1.172, 9.877], [7.131, 2.637, 8.151], [1.788, 3.089, 7.673], [9.922, 4.396, 12.662], [5.706, 2.26, 7.384], [6.842, 6.506, 6.252], [4.506, 8.497, 13.482], [4.424, 0.229, 9.804], [0.704, 1.088, 10.784], [5.563, 7.732, 12.583], [6.462, 5.388, 10.797], [3.856, 2.602, 15.017], [7.082, 8.262, 12.919], [1.886, 8.737, 13.562], [1.922, 0.668, 9.795], [1.309, 9.013, 12.059], [0.881, 3.712, 12.556], [1.808, 2.898, 6.036], [3.081, 8.616, 6.895], [8.833, 0.335, 19.872], [1.72, 9.418, 23.561], [9.012, 7.899, 18.462], [5.22, 9.416, 23.557], [7.193, 4.625, 18.333], [-0.02, 6.871, 19.411], [0.022, 5.357, 17.984], [3.47, 3.018, 23.123], [1.51, 2.921, 19.292], [3.327, 1.864, 19.48], [6.743, 8.937, 19.092], [3.848, 3.698, 18.548], [3.473, 4.488, 21.732], [6.972, 4.487, 21.741], [5.322, 4.802, 17.632], [1.728, 6.975, 23.506], [1.473, 8.16, 19.334], [-0.031, 4.491, 21.745], [6.969, 3.014, 23.128], [0.056, 10.481, 17.981], [6.883, 10.729, 17.155], [8.719, 6.974, 23.513], [3.215, 7.305, 19.411], [0.028, 1.434, 19.442], [4.135, 8.58, 18.292], [3.05, 6.182, 17.574], [-0.084, 4.639, 15.387], [1.723, 4.167, 23.553], [6.974, 1.762, 21.542], [2.696, 1.284, 15.881], [3.478, 7.016, 21.547], [-0.038, 1.765, 21.547], [1.65, 3.373, 16.406], [5.222, 5.605, 22.029], [-0.033, 9.736, 21.747], [6.973, 7.014, 21.55], [5.59, 6.146, 13.082], [3.468, 9.736, 21.74], [8.718, 4.165, 23.561], [8.881, 4.218, 17.372], [1.883, 4.473, 18.164], [3.471, 8.267, 23.134], [8.738, 4.544, 14.23], [-0.03, 8.27, 23.141], [8.72, 5.606, 22.037], [1.84, 0.56, 19.942], [5.221, 1.722, 23.493], [6.97, 8.266, 23.137], [3.469, 1.761, 21.541], [6.542, 6.877, 17.298], [6.972, 9.734, 21.743], [5.221, 6.972, 23.507], [8.438, 9.79, 18.218], [-0.032, 3.018, 23.131], [4.991, 0.654, 19.852], [5.221, 0.35, 22.024], [-0.028, 7.017, 21.555], [8.718, 9.418, 23.565], [1.718, 0.354, 22.03], [5.217, 4.164, 23.554], [7.092, 6.902, 19.317], [0.78, 0.733, 15.81], [5.708, 3.243, 16.394], [8.725, 5.904, 19.996], [1.718, 1.726, 23.498], [8.718, 0.354, 22.031], [5.266, 10.126, 18.22], [1.723, 5.607, 22.031], [3.442, 10.119, 15.196], [8.716, 1.723, 23.504], [8.406, 6.432, 13.477], [4.62, 5.709, 15.94], [1.264, 3.163, 14.08], [6.003, 1.881, 14.464], [8.448, 3.093, 15.668], [3.622, 0.991, 17.622], [3.076, 7.531, 15.563], [9.057, 6.826, 11.25], [7.274, 6.742, 16.164], [0.16, 7.979, 11.745], [7.643, 7.479, 13.91], [5.203, 6.081, 19.607], [5.159, 2.649, 15.318], [3.614, 6.521, 16.282], [0.944, 3.752, 15.278], [1.804, 5.675, 19.87], [9.222, 10.066, 16.19], [-0.066, 10.579, 16.608], [7.29, 7.741, 15.208], [9.504, 2.592, 18.209], [7.99, 5.601, 15.918], [7.926, 1.104, 15.392]]}, "notes_on_the_results": {"known_limit": "Where our DFT code holds a lanthanide's 4f shell in the core, it uses pslibrary's PAW files with an added f projector. That projector was set by agreement with VASP, so a repeat in VASP isn't wholly independent. "}, "run_times": ["melt and quench of 2 cells with the learned potential PET-MAD, 64 runs (164 atoms): 2,099 to 4,952 s each on 4 vCPUs (AMD EPYC, Intel Xeon).", "r²SCAN relaxation in our DFT code, 128 runs (164 atoms): 104 to 811 s each on 16 vCPUs (AMD EPYC, Intel Xeon).", "HSE06 single point in our DFT code, 4 runs (164 atoms): 453 to 1,046 s each on 16 vCPUs (AMD EPYC, Intel Xeon)."]}